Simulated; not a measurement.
{"formula": "FeNi2ZnN", "space_group": "P4/mmm", "property": "altermagnetism and spin splitting", "method": {"name": "r²SCAN", "program": "dft", "known_error": "Its classing of a given order agreed with a second analysis for all 137 antiferromagnets in our tests, so it is as sure as the calculated order and structure."}, "notes": ["The remaining notes are on the crystal's structure and ground state.", "r²SCAN can give a metal moments that are too large, or that the real one lacks, and can choose the wrong order."], "values": {"is_altermagnet": false, "largest_spin_moment_within_a_sphere_μB": 2.24}, "structure": {"cell": {"a": 3.76, "c": 3.751}, "sites": [["Fe", "1a", 0, 0, 0], ["Ni", "2e", 0, 0.5, 0.5], ["Zn", "1c", 0.5, 0.5, 0], ["N", "1b", 0, 0, 0.5]], "relaxed_in": "r²SCAN", "starting_structure": "a calculated one from the Alexandria database"}, "ground_state": {"method": "r²SCAN", "program": "dft", "energy_above_hull_meV_per_atom": 21, "magnetic_order": "antiferromagnetic"}, "notes_on_the_results": {"notes": ["In the calculated order, spins are opposed in 1/3 of the Fe–Fe pairs at 3.76 Å and in 2/3 at 5.31 Å. The real crystal's pattern can be another.", "It isn't an altermagnet, since a translation takes one spin's atoms to the other's, which makes the two spins' bands the same at every k-point. None of the orders that were searched is one."]}}